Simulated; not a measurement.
{"formula": "Rh2In2Sn", "space_group": "P4/mbm", "property": "relaxed structure and formation energy", "method": {"name": "r²SCAN", "program": "dft", "known_error": "On alloys and other crystals with few anions or none in our tests, it missed measured formation enthalpies by 0.05 eV per atom and volumes by 1.5% on average. Its competing phases and elements may have used any of our builds. Put on one zero, their energies agreed within 0.13 meV per atom in nine of ten, but about one magnetic run in fifty ended in another state."}, "notes": ["A learned potential took the relaxation's first steps, and DFT finished it. No distortion of lower symmetry was looked for, except any that an order of spins or orbitals brings, so the crystal may be unstable against one.", "The values with spin–orbit coupling rest on a further run, with no atom moved. All the others leave it out.", "The hull is built from a list of measured and predicted phases of these elements, in the same method. Most of those were relaxed by a learned potential and then loosely by DFT, which in a few left the potential's cell as it was.", "In our tests the cohesive energies of 22 transition metals missed by 0.4 eV per atom on average, and a compound carries its elements' errors in proportion.", "The states at the Fermi level are averaged over about 0.1 eV.", "The formation energy is relative to fcc Rh, tetragonal In and grey Sn.", "r²SCAN puts grey tin, the reference for Sn, about 0.1 eV per atom too far below white tin, the metal (against the real difference in Mehl et al., arXiv:2010.07168). So a metal's formation energy can be about 0.1 eV too high for each Sn atom, as our fit to measured intermetallics also finds, with a wide scatter. That changes its energy above the hull only where elemental Sn is a competing phase."], "caution": "Some of these results are doubtful; see the notes after them.", "structure": {"cell": {"a": 7.04, "c": 3.766}, "sites": [["Rh", "4g", 0.1522, 0.6522, 0], ["In", "4h", 0.351, 0.851, 0.5], ["Sn", "2a", 0, 0, 0]], "relaxed_in": "r²SCAN", "before_relaxation": {"source": "a calculated one from the Alexandria database", "space_group": "P4/mbm", "cell": {"a": 7.184, "c": 3.701}, "sites": [["Rh", "4g", 0.1509, 0.6509, 0], ["In", "4h", 0.3508, 0.8508, 0.5], ["Sn", "2a", 0, 0, 0]]}}, "values": {"formation_energy_eV_per_atom": -0.358, "energy_above_hull_meV_per_atom": 129, "cohesive_energy_eV_per_atom": 4.15, "band_gap_eV": 0.0, "states_at_fermi_level_per_eV_per_atom": 0.41, "unenhanced_sommerfeld_coefficient_mJ_per_K2_per_mol_of_atoms": 0.97, "density_g_per_cm3": 9.86, "volume_Å3_per_atom": 18.67, "magnetic_order": "none", "formation_energy_with_spin_orbit_eV_per_atom": -0.357, "band_gap_with_spin_orbit_eV": 0.0, "states_at_fermi_level_with_spin_orbit_per_eV_per_atom": 0.41, "dimensions_of_bonding": 3, "is_polar": false, "nearest_neighbours_Å": {"Rh–Sn": 2.67, "Rh–In": 2.73}, "neighbours": {"Rh": "2 Sn at 2.67 Å, 6 In (2 at 2.73 and 4 at 2.84 Å) and 1 Rh at 3.03 Å", "In": "6 Rh (2 at 2.73 and 4 at 2.84 Å), 1 In at 2.97 Å and 4 Sn at 3.28 Å", "Sn": "4 Rh at 2.67 Å and 8 In at 3.28 Å"}, "shortest_distances_of_other_pairs_Å": {"Sn–Sn": 3.77}, "lowest_mixture_of_other_formulas": [{"formula": "Rh5In6", "space_group": "P-3m1", "share_of_atoms": 0.524, "formation_energy_eV_per_atom": -0.512, "structure_is_from": "our own calculations"}, {"formula": "Rh3In3Sn4", "space_group": "Im-3m", "share_of_atoms": 0.381, "formation_energy_eV_per_atom": -0.452, "structure_is_from": "our own calculations"}, {"formula": "RhSn", "space_group": "Pnma", "share_of_atoms": 0.095, "formation_energy_eV_per_atom": -0.488, "structure_is_by_analogy": true}], "energy_above_that_mixture_meV_per_atom": 129}, "notes_on_the_results": {"notes": ["Another structure of this formula, one from Alexandria in space group P-3m1, lies 119 meV per atom below the crystal. That structure has a formation energy of −0.477 eV per atom and 19.1 Å³ per atom, and is listed with 5 atoms in its primitive cell. On its own mesh of k-points, that structure's gap is zero in r²SCAN.", "The RhSn in the mixture lies 27 meV per atom below a measured form, which is in space group P2_13 (COD 1538742).", "No lower state came from starting with parallel spins."]}, "run_times": {"relaxation_and_ground_state": ["The learned potential PET-MAD, first guess at the structure, which DFT may not use (10 atoms): 17 s on 4 vCPUs (Intel Xeon).", "r²SCAN single point, 5 runs (10 atoms): from 11 s (180 k-points, light settings) to 23 s (450 k-points) on 4 vCPUs (Intel Xeon), summing to 87 s.", "r²SCAN relaxation (10 atoms, 192 k-points, 10 steps): 45 s on 4 vCPUs (Intel Xeon).", "r²SCAN relaxation (10 atoms, 450 k-points, 5 steps): 13 s on 16 vCPUs (Intel Xeon).", "r²SCAN single point with band energies (10 atoms, 224 k-points, bands at 138 k-points): 9 s on 16 vCPUs (Intel Xeon).", "r²SCAN single point with density of states (10 atoms, 108 k-points, 864-point k-mesh for the density of states): 21 s on 4 vCPUs (Intel Xeon).", "r²SCAN+SOC single point with density of states (10 atoms, 108 k-points, 864-point k-mesh for the density of states): 37 s on 16 vCPUs (Intel Xeon).", "Together these used 27 vCPU-minutes."]}}